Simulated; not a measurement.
{"material": "amorphous SiO₂/largely crystalline HfO₂ with an oxide layer of 75% Ti and 25% Te", "family": "dipole layers between amorphous silica and largely crystalline hafnia", "design": {"dopant": "Ti", "codopant": "Te", "share": 25}, "added_cations_1e14_per_cm2": {"Te": 1.81, "Ti": 5.44}, "method": "Learned potentials made this structure. NEP89 quenched the two films, and PET-MAD relaxed them, and then, with every mass set to 25 u, melted the middle of the stack at 5000 K, held it at 3200 K for 4.5 ps, cooled it to 1400 K in 9 ps and then to 100 K, and relaxed it. r²SCAN in our DFT code at 500 eV (PAW, Γ point, dipole correction) then relaxed it for up to 12 steps, towards 0.12 eV/Å. Atoms tagged 0 stayed where the potentials put them, and those tagged 2 moved as one body. The undoped stacks' and crystalline oxides' values were calculated beforehand in our DFT code, with the same PAW files. A threshold shift is the vacuum step of a blank, which is the same stack with a layer of HfO₂, less this stack's.", "check_against_measurements": {"summary": "This method missed its check against measured shifts twice. At first, against the stack with no layer, only three of La, Al, Y, Mg and Sc had the right sign, where four were asked. The blank was brought in after that, and Ti, Ta, Sr and three lanthanides were tried, the last with Y standing in for them in the melt. Differences between layers were then 0.32 V off (root mean square), where 0.25 was allowed and predicting no change gives 0.44. Against the blank, ten of the 11 shifts were too negative, and two of the three measured as positive weren't reproduced. The most negative shift was about twice the largest reported for it, and for the four new elements with negative measured shifts, differences were no better than predicting none. So the check supports a large change's direction, and not its size. Most measured doses are unknown, and two values are inferred from abstracts. The other elements, and the gap, thickness and energy, are unchecked.", "properties": {"threshold shift": {"bar": "missed, with differences between layers 0.32 V off, where 0.25 was allowed and predicting no change gives 0.44, and two of three measured positive shifts not reproduced", "least_change_taken_as_resolved": "0.75 V"}}}, "limits": "There is no silicon channel, gate metal or fixed charge, and the layer was put at the interface by hand. The potentials have no explicit long-range electrostatics. PET-MAD's energies favour large dipoles more than r²SCAN's do, so it probably exaggerates differences between layers. The slab's free faces can set its gap. The melt's height is fixed by an assumed volume for each oxide, which the added thickness mostly repeats.", "zero_of_the_shifts": "The blank only adds HfO₂ to HfO₂, which should shift nothing, yet its vacuum step lies 0.26 ± 0.05 V from that of the stack with no layer, for an unknown cause. So the zero of these shifts is unsure by about that much, and those from the blank were mostly more negative than the measured ones.", "cells": 126, "threshold_shift_V": {"mean": -0.373, "standard_error": 0.063}, "added_thickness_angstrom": {"mean": 2.773, "standard_error": 0.023}, "slab_gap_r2SCAN_plus_HSE06_opening_eV": {"mean": 4.099, "standard_error": 0.089}, "energy_per_cation_from_crystalline_oxide_eV": {"mean": 0.035, "standard_error": 0.028}, "single_cells_shifts_V": [-0.46, -1.09, 0.17, -1.74, -0.54, 0.45, -0.54, -0.68, -0.04, -2.08, -1.75, -0.74, -0.12, -1.13, 0.68, -0.11, -1.72, -1.05, 0.86, 0.12, -1.02, -0.24, -1.57, -0.76, -0.14, 0.57, 0.3, -0.29, 0.08, -0.78, -0.37, -0.61, -0.74, 0.38, 1.38, -0.85, 0.01, 0.58, -0.2, -1.64, -1.36, 0.5, -1.93, 0.11, -0.54, -0.62, 0.21, 0.86, -0.3, 0.2, -0.26, 0.3, -1.38, -0.46, 0.4, 0.12, -0.7, 0.1, 0.21, -0.45, -0.19, 0.88, -0.3, -0.21, -0.27, -0.65, 0.67, -0.34, -0.54, 0.75, -1.18, -0.22, 1.57, -0.24, -0.26, -1.17, -0.07, 0.05, -2.27, -2.79, -1.2, 0.35, -0.81, -0.8, -0.3, 0.49, -0.1, 0.55, -0.6, -0.14, 0.34, -0.45, -0.61, -0.19, 0.06, -0.47, -0.48, 0.39, -0.34, -0.61, -0.76, -0.97, 0.14, -1.23, -0.54, -0.02, -0.72, -0.38, -0.9, -0.65, -0.9, -0.44, -0.86, -0.28, -0.65, -0.6, -0.09, 0.04, -0.48, 0.11, -0.25, -1.2, -0.24, -0.45, -0.36, -0.24], "report": "Means over 126 cells, each ± its standard error. Learned potentials melted, quenched and relaxed them, and r²SCAN relaxed their middles further.\nLeft out: 2 because the gap was under 0.2 eV.\nThreshold shift from the blank: −0.37 ± 0.06 V. Single cells scatter by 0.71 V, with quartiles of −0.73, −0.32 and +0.08 V.\nThat is a dipole of −0.14 ± 0.02 D for each added cation, counted positive where the hafnia's side is positive.\nFrom the stack with no layer, the shift would be −0.10 ± 0.07 V. The check against measurements didn't settle which zero is better.\nFormal ionic charges on the same atoms, with no electronic screening, would give −4.45 ± 0.41 V from the blank.\nIn 4 of the cells, HSE06 at fixed atoms moves the shift by −0.05 ± 0.01 V. That isn't included.\nNo measured shift was compared for Te.\nMeasured with Ti alone, in other stacks: about +0.25 V for 1 nm of its oxide (Maeng et al., Applied Physics Letters 96, 082905, 2010).\nTe: effective coordination number 3.2, with Te–O bonds of 1.91 Å. Of its oxygens, 27% also bind Si and 48% Hf. Its depths have a standard deviation of 1.9 Å.\nTi: effective coordination number 4.4, with Ti–O bonds of 1.87 Å. Of its oxygens, 29% also bind Si and 57% Hf. Its depths have a standard deviation of 1.9 Å.\nAgainst the stack with no layer, Si–O–Si bridges change by −1.3 ± 0.2 a cell, and oxygens on just one Si by +2.6 ± 0.4. Against the blank, whose HfO₂ itself opens about two bridges, they change by +0.7 ± 0.2 and −1.5 ± 0.4.\nThickness added to the stack with no layer: +2.77 ± 0.02 Å. The melt was held 2.64 Å taller, by an assumed 36.3 Å³ for each added cation with its oxygen, so this thickness mostly repeats an input.\nGap of the whole slab: 4.10 ± 0.09 eV, against 5.09 in the blank. It is r²SCAN's mean of 2.96 eV, plus the 1.14 eV that HSE06 adds in 4 of the cells.\nIn r²SCAN the highest filled state lies 91% on O, with 39% in the two unmelted outer layers. In r²SCAN the lowest empty state lies 70% on Ti, 22% on O, with 1% in the two unmelted outer layers. A state's shares are as our DFT code divides it among the atoms, and another division would give other shares.\nEnergy to take in a cation from TeO₂ (space group 61, relaxed in r²SCAN in VASP) and TiO₂ (space group 136, relaxed in r²SCAN in VASP): +0.04 ± 0.03 eV. It includes what the fast quench leaves in the glass.\nr²SCAN's root mean square force on the melted atoms was 0.19 eV/Å before it relaxed them. The largest force left in a cell has a median of 0.10 eV/Å, and is at most 1.50.", "run_times": ["melt and quench of 2 cells with the learned potential PET-MAD, 64 runs (168 atoms): 2,744 to 5,994 s each on 4 vCPUs (AMD EPYC, Intel Xeon).", "r²SCAN relaxation in our DFT code, 128 runs (168 atoms): 97 to 1,153 s each on 16 vCPUs (AMD EPYC, Intel Xeon).", "HSE06 single point in our DFT code, 4 runs (168 atoms): 422 to 689 s each on 16 vCPUs (AMD EPYC, Intel Xeon)."]}